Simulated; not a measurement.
{"formula": "Fe2VSn", "space_group": "Fm-3m", "property": "phonon spectrum", "method": {"name": "harmonic phonons by finite displacements in r²SCAN", "program": "The DFT code for the forces and phonopy 4.13 for the interpolation, with our own scripts for the force constants and sums", "known_error": "In our tests on crystals that r²SCAN makes magnetic metals, the highest optical frequency at Γ, without any longitudinal shift, was typically 4% from the measured one and at worst 19% (12 crystals), but it gave a stable ferromagnet (hcp Co) a large imaginary mode in two programs."}, "notes": ["The force constants are from frozen waves at 10 distinct wavevectors, on a superlattice that is at least 11 Å across.", "Its magnetic state has less symmetry than its space group, as has any distortion that comes with it, which can split modes, and where it makes two kinds of one named point, the softer is listed.", "The electrons are smeared by 0.15 eV, which weakens any anomaly that comes from the Fermi surface.", "The sums over the modes are given whether or not the crystal survives to each temperature, and leave out anharmonicity, thermal expansion, the electrons' part and the spins' part.", "The k-points can move a metal's low modes far: in our tests a denser mesh raised one by half in one metal, and made a large imaginary one real in another.", "An instability that the Fermi surface causes between the calculated wavevectors could be missed, as could a weak one to a uniform strain.", "The Debye temperature is that of a Debye spectrum with the same mean frequency, and can lie far from the usual one, which rests on the sound waves.", "The dispersion's lines are in the reciprocal axes of the conventional cell, and run from Γ up to the wave that doubles the primitive cell. A point with * is interpolated, which is least sure for the lowest branches, and can make a real mode imaginary. The moments make some equivalent directions unlike. Each line is only one of those, and its indices don't say which.", "The values leave out spin–orbit coupling.", "The remaining notes are on the crystal's structure and ground state.", "r²SCAN puts the magnetic metals Cr, Fe and Co too low in energy beside many of their compounds, so one that has been made can seem unstable, most of all where that element is among its competing phases. r²SCAN puts grey tin, the reference for Sn, about 0.1 eV per atom too far below white tin, the metal (against the real difference in Mehl et al., arXiv:2010.07168). So a metal's formation energy can be about 0.1 eV too high for each Sn atom, as our fit to measured intermetallics also finds, with a wide scatter. That changes its energy above the hull only where elemental Sn is a competing phase.", "r²SCAN can give a metal moments that are too large, or that the real one lacks, and can choose the wrong order."], "caution": "The crystal's structure or ground state is in some doubt; see the notes after the results.", "values": {"has_imaginary_modes": false, "highest_frequency_cm-1": 281, "optical_frequencies_at_gamma_cm-1": [181, 181, 203, 224, 224, 230, 232, 235, 235], "frequencies_at_zone_boundary_cm-1": {"X": [79, 99, 158, 192, 195, 197, 204, 210, 234, 247, 262, 263], "L": [97, 107, 157, 169, 169, 201, 205, 207, 238, 250, 257, 258]}, "dispersion_cm-1": {"(ζ, 0, 0)": {"ζ = 0": [0, 0, 0, 181, 181, 203, 224, 224, 230, 232, 235, 235], "ζ = 1/4*": [44, 46, 69, 185, 190, 202, 211, 213, 219, 241, 248, 251], "ζ = 1/2": [77, 83, 128, 179, 182, 194, 207, 213, 221, 257, 258, 262], "ζ = 3/4*": [84, 99, 159, 179, 182, 199, 206, 213, 220, 261, 262, 264], "ζ = 1": [79, 99, 158, 192, 195, 197, 204, 210, 234, 247, 262, 263]}, "(ζ, ζ, 0)": {"ζ = 0": [0, 0, 0, 181, 181, 203, 224, 224, 230, 232, 235, 235], "ζ = 1/4*": [48, 59, 102, 182, 187, 193, 215, 216, 224, 241, 250, 254], "ζ = 1/2": [76, 91, 138, 185, 188, 201, 203, 219, 231, 250, 251, 255], "ζ = 3/4*": [86, 114, 121, 192, 193, 199, 206, 209, 234, 251, 259, 271], "ζ = 1": [82, 82, 148, 188, 198, 198, 203, 203, 250, 258, 263, 263]}, "(ζ, ζ, ζ)": {"ζ = 0": [0, 0, 0, 181, 181, 203, 224, 224, 230, 232, 235, 235], "ζ = 1/8*": [35, 38, 64, 184, 185, 203, 216, 216, 220, 241, 242, 248], "ζ = 1/4*": [65, 69, 116, 183, 184, 194, 208, 213, 235, 248, 250, 250], "ζ = 3/8*": [87, 95, 144, 175, 178, 197, 206, 212, 237, 249, 256, 256], "ζ = 1/2": [97, 107, 157, 169, 169, 201, 205, 207, 238, 250, 257, 258]}}, "density_of_states": {"bin_width_cm-1": 20, "percent_of_modes": [0, 0, 1, 2, 9, 5, 5, 2, 4, 17, 21, 9, 18, 7, 0]}, "mean_frequency_cm-1": 192, "mean_frequency_by_element_cm-1": {"Fe": 203, "V": 201, "Sn": 160}, "debye_temperature_of_the_mean_frequency_K": 368, "widest_gap_cm-1": 10, "branch_groups": [{"branches": 3, "range_cm-1": [0, 159], "kinetic_energy_percent": {"Sn": 62, "Fe": 32}}, {"branches": 9, "range_cm-1": [169, 281], "kinetic_energy_percent": {"Fe": 56, "V": 31, "Sn": 13}}], "zero_point_energy_meV_per_atom": 35.7, "vibrational_free_energy_meV_per_atom": {"50 K": 35, "100 K": 33, "200 K": 18, "298 K": -8, "600 K": -128, "1000 K": -347}, "vibrational_entropy_J_per_K_mol_atoms": {"50 K": 1.8, "100 K": 8.0, "200 K": 20.4, "298 K": 29.3, "600 K": 46.0, "1000 K": 58.6}, "isochoric_heat_capacity_J_per_K_mol_atoms": {"50 K": 4.6, "100 K": 13.8, "200 K": 21.1, "298 K": 23.1, "600 K": 24.5, "1000 K": 24.8}, "isochoric_specific_heat_at_298_K_J_per_g_K": 0.329, "mean_on_site_force_constant_N_per_m": {"Fe": 145, "V": 125, "Sn": 213}, "rms_displacement_along_one_axis_at_298_K_Å": {"Fe": 0.072, "V": 0.069, "Sn": 0.068}, "rms_displacement_along_one_axis_at_0_K_Å": {"Fe": 0.041, "V": 0.042, "Sn": 0.033}}, "structure": {"cell": {"a": 6.038}, "sites": [["Fe", "8c", 0.25, 0.25, 0.25], ["V", "4a", 0, 0, 0], ["Sn", "4b", 0.5, 0.5, 0.5]], "relaxed_in": "r²SCAN", "starting_structure": "a measured one from the Crystallography Open Database"}, "ground_state": {"method": "r²SCAN", "program": "dft", "energy_above_hull_meV_per_atom": 142, "magnetic_order": "antiferromagnetic"}, "notes_on_the_results": {"notes": ["The zone's boundary is listed only where a wave doubles the cell. The softest mode there has 59% of its kinetic energy on Sn and 36% on Fe, and moves the atoms mostly across the wavevector. Sn moves furthest.", "The forces are those of its calculated antiferromagnetic order at 0 K.", "The remaining notes are on the crystal's structure and ground state.", "In its magnetic order, a distortion strains the crystal by up to 1.8%, which is averaged out in the structure that is given."]}, "run_times": {"this_property": ["r²SCAN single point, 29 runs (spin-polarised): from 19 s (8 atoms, 1,536 k-points) to 13 min (32 atoms, 384 k-points) on 16 vCPUs, summing to 2.1 h.", "phonopy, phonon spectrum and thermal properties from given force constants (4 atoms): 3 s on 4 vCPUs (AMD EPYC).", "phonopy, phonon density of states from given force constants (4 atoms): 3 s on 4 vCPUs (AMD EPYC).", "phonopy, phonon dispersion from given force constants (4 atoms): 1 s on 4 vCPUs (AMD EPYC).", "Together these used 34 vCPU-hours."]}}